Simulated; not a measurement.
{"formula": "GaAlO3", "space_group": "C2/m", "property": "point defect", "of": {"defect": "interstitial O"}, "method": {"name": "r²SCAN supercell at one k-point, searched from several starting structures in PBEsol, corrected for its size, and set against HSE06's band edges, with the energies of the states that are stable or nearly so from a larger supercell of 190 atoms", "program": "VASP 6.6.1, with our DFT code for the band edges and the permittivity, and pydefect 0.10.1 for the correction", "known_error": "This sort of defect wasn't checked systematically, but donors' levels deeper than 0.1 eV were 0.4 eV from measured ones on average, and anion vacancies' 0.6 eV; formation energies were 0.5 eV off for Schottky and Frenkel pairs, nearly all in halides, and a like calculation of neutral oxygen vacancies was 0.8 eV off; those tests had no larger supercell."}, "notes": ["Charges from +2 to −2 were calculated, in a supercell of 100 atoms whose images lie 10.3 Å apart. There, at one mean-value k-point, away from Γ, VASP relaxed 41 defect structures with PBEsol, and then, with r²SCAN, the best at each charge that the defect held. A relaxation stops, often at its first step in the second functional, once it is predicted to gain under 4 meV more in the first or 8 meV in the second, and that gain is counted. One that runs out of steps may have up to 50 meV left. The size correction (after Kumagai and Oba) uses a static permittivity of 8.4 to 11.1 by axis.", "The remaining notes are on the crystal's structure and ground state.", "The gap in r²SCAN is typically 20 to 30% too narrow, by our tests."], "structure": {"cell": {"a": 12.003, "b": 2.954, "c": 5.724, "beta": 104.26}, "sites": [["Ga", "4i", 0.0915, 0, 0.2969], ["Al", "4i", 0.3399, 0, 0.1816], ["O", "4i", 0.1651, 0, 0.6174], ["O", "4i", 0.1751, 0, 0.0611], ["O", "4i", 0.4988, 0, 0.2409]], "relaxed_in": "r²SCAN", "starting_structure": "an ordered model of a disordered alloy, made by putting other elements into a structure from the Materials Project or the Crystallography Open Database and relaxing it with the learned potential PET-OMat"}, "values": {"host_band_gap_eV": 5.14, "stable_charges": [1, 0, -2], "transition_levels": [{"charges": "+1/0", "above_valence_band_eV": 1.27, "below_conduction_band_eV": 3.87}, {"charges": "0/-2", "above_valence_band_eV": 3.3, "below_conduction_band_eV": 1.83}], "formation_energy_with_fermi_level_at_valence_band_top_eV": {"+2": 2.44, "+1": 2.19, "0": 3.45, "-1": 6.99, "-2": 10.06}, "formation_energy_with_fermi_level_in_mid_gap_eV": 3.45, "growth_for_these_energies": {"favours_the_defect": "most", "chemical_potentials_from_elements_at_0_K_eV": {"O": -1.1}, "in_equilibrium_with": ["O₂ gas at 1000 K and 1 bar"]}, "opposite_growth": {"chemical_potentials_from_elements_at_0_K_eV": {"O": -3.36}, "in_equilibrium_with": ["solid Ga₂O₃ from the Materials Project", "solid GaO from our own calculations"], "adds_to_formation_energy_eV": 2.26}, "unpaired_electrons": {"+1": 1, "0": 0, "-2": 0}, "capture_of_a_carrier": {"charge_before": -2, "captures": "hole", "zero_phonon_line_eV": 3.07, "relaxation_energy_eV": 1.68, "mean_phonon_energy_meV": null, "huang_rhys_factor": null, "classical_barrier_to_nonradiative_capture_eV": null, "emission_peak_if_radiative_eV": 1.39, "emission_width_at_300_K_eV": 0.74}}, "ground_state": {"method": "r²SCAN", "program": "our DFT code", "energy_above_hull_meV_per_atom": 2, "magnetic_order": "none"}, "notes_on_the_results": {"notes": ["Aligned by the mean electrostatic potential, HSE06's valence-band top lies 0.88 eV below r²SCAN's, and its conduction-band bottom 0.28 eV above r²SCAN's, whose gap is 3.97 eV with the supercell's settings. Unless it is said below, a deep level stays put while those edges move, so its depth changes by that edge's shift.", "With r²SCAN, VASP also relaxed the states that are stable or nearly so in a larger supercell, of 190 atoms whose images lie 13.1 Å apart, and corrected them likewise. That changed their energies by +0.02 eV at +2, −0.02 eV at +1, −0.07 eV at 0, −0.10 eV at −1 and −0.20 eV at −2. The results include those changes, while the structures, the relaxation that follows a capture and any other state's energy are the first cell's. Counting from the valence-band top, the first cell alone gave (+1/0) at 1.31 eV; (0/−2) at 3.37 eV.", "The level (0/−2) takes more than one electron at once (negative U), and there the charge −1 lies 0.23 eV higher.", "At a charge of −2, it has 1 Al at 1.95 Å, 3 Ga at 2.01 to 2.05 Å and 3 O at 2.29 to 2.33 Å, and one O atom has moved 0.8 Å away from it. At a charge of 0, it has 1 O at 1.46 Å, and one O atom has moved 0.9 Å away from it. At a charge of +1, with one unpaired electron and 77% of the atoms' spin on two O, it has 1 O at 1.36 Å, and one O atom has moved 0.8 Å away from it.", "At a charge of +2 it or the atoms near it can rearrange, but the best such structure that was found misses being stable by 0.26 eV where it comes nearest: it has 1 O at 1.32 Å, and one Ga atom has moved 1.2 Å away from it.", "These energies put the crystal 2 meV per atom above its competing phases of other formulas, which is within the functional's error, so it is taken as level with them, which narrows the chemical potentials' range or fixes them. From its element at 0 K, whatever else that would form, it costs 1.10 eV less.", "At a charge of −2 the defect can capture a hole from the valence-band top, which frees 3.07 eV. The atoms then rearrange, by 11.0 amu^½ Å in mass-weighted distance, and give 1.68 eV to phonons, so the emission peaks at 1.39 eV. Of that relaxation, 0.33 eV is the correction for the cell's size, mostly for the ions' polarisation beyond it. The motion and its forces are only those within the cell. An atom moves by 1.5 Å or more, so that distance is too long if a like site lies nearer. By the forces that set off that motion, the phonons' mean energy is 33 meV, and so the Huang–Rhys factor is 51. That makes the band 0.56 eV wide at half its height in the cold, and 0.74 eV at 300 K. The two states' parabolas cross 0.29 eV up, which is the classical barrier to capture without light. Any error in HSE06's gap passes into these energies. This capture is at the level (−1/−2), 3.07 eV above the valence-band top and 2.07 eV below the conduction-band bottom. That isn't among the levels above, since the state at a charge of −1 misses being stable by 0.23 eV where it comes nearest. In that state, with one unpaired electron and 56% of the atoms' spin on one O, it has 2 Ga at 1.97 to 2.04 Å, 2 O at 2.08 Å and 1 Al at 2.26 Å. One pair of parabolas doesn't describe so long a move, so the phonons' energy, the Huang–Rhys factor and the barrier can't be trusted. The hole is taken from its band's edge, though by this method it first traps itself in this crystal, by 0.63 eV, which would lower the zero-phonon line by as much. In our tests in GaN, this method's emission peaks were 0.15 to 0.9 eV too low.", "O₂ is taken as no richer than at 1000 K and 1 bar, and all else is at 0 K. With the Fermi level less than 0.11 eV below the conduction-band bottom its energy is below zero, so it would form until it had pushed the Fermi level back.", "Each charge's spin was chosen at a k-point that splits degenerate levels, and in PBEsol unless another came close there, so a higher one may be the true one. Only its likeliest places were calculated, so a lower one may have been missed. Only the nearest neighbours are listed, so longer bonds may be left out. HSE06 often makes so wide a gap too narrow, by a few tenths of an eV or, in the widest, by over 2 eV, so levels may lie further from one edge or both than is given, and one just inside the true gap may be missed. The edges' error also passes into the formation energies of charged states, and of those with a shallow or localised carrier."]}, "run_times": {"this_property": ["Our DFT code, r²SCAN single point (10 atoms, 96 k-points): 6 s on 4 vCPUs (AMD EPYC).", "Our DFT code, HSE06 single point with band energies (10 atoms, 80 k-points, bands at 3 k-points): 32 s on 16 vCPUs (AMD EPYC).", "Our DFT code, r²SCAN single point with band energies (10 atoms, 200 k-points, bands at 4 k-points): 9 s on 4 vCPUs (AMD EPYC).", "Our DFT code, r²SCAN DFPT Γ-point phonons, permittivity and Born charges with their ground state (10 atoms, 96 k-points, further k-points of its own for the field's response): 14 s on 16 vCPUs (AMD EPYC).", "pydefect, finite-size charge corrections, 39 runs: 2 to 3 s each on 4 vCPUs, summing to 1.7 min.", "Its runs, timed or not, include those on the perfect crystal, and any on an element, but not those behind its hull of competing phases."]}}